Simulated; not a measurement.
{"material": "amorphous Hf₀.₆Mg₀.₄O₁.₆ on 4H-SiC", "family": "amorphous insulators on GaN and silicon carbide", "design": {"channel": "4H-SiC", "host": "Hf", "guest": "Mg", "share": 0.4, "nitrogen": 0}, "what": "one cell of amorphous Hf₀.₆Mg₀.₄O₁.₆", "formula": "Hf24Mg16O64", "method": "Quenched from the melt with the learned potential PET-MAD, which also gave the vibrations, and relaxed with its cell in r²SCAN (our DFT code). The gap with vibrations is from one snapshot, so its difference from the gap at rest is noisy. A gap is at Γ. It passes over one filled level for every 20 anions, and up to as many empty ones that are spread over fewer than ten atoms. The optical permittivity is from r²SCAN in VASP.", "check_against_measurements": {"summary": "Barriers for holes were compared with 18 photoemission values from three groups, mostly of simple oxides on GaN. A change of insulator within one group's values was 0.63 eV off, against 1.03 eV for predicting no change, but among the metal oxides alone it was hardly better than predicting no change. Barriers for electrons failed the same check (1.6 eV off, no better than no change), and oxynitrides, the interface's own dipole and the other properties are unchecked.", "properties": {"barrier for holes": {"bar": "missed, with an error in a change of 0.63 eV, where 0.5 was allowed and predicting no change gives 1.03", "least_change_taken_as_resolved": "0.65 eV"}}, "failed": {"barrier for electrons": "an error in a change of 1.63 eV, against a bar of 0.50 and 1.60 for predicting no change"}}, "known_limit": "Against 12 measured cases on GaN and SiC, ten of this method's conduction edges were within about 0.8 eV, as often high as low. MgO's was about 3 eV too low, and that of an oxide of Al and Ti 1.5 eV too high. So a change in the barrier for electrons between insulators was no better than predicting none.", "caveats": ["By our own rule, a cell is partly crystallised if its cations' strongest Bragg peak is over half a perfect crystal's. Glassy ones have 0.15 to 0.4 of it, and some lie between.", "The hybrid's gaps of these glasses can miss those of real films by about 2 eV either way. Silica's is 9.9 eV against a measured 8.9 (Afanas'ev and Stesmans, 2000), and MgO's barriers on GaN are 2.3 eV for holes and 0.1 for electrons, against a measured 1.2 and 2.8 (Supardan and colleagues, 2019)."], "quench_ps": 13.8, "partly_crystallised": false, "density_g_cm3": 7.292, "optical_permittivity_zz": 3.642, "gap_ev": {"r2scan": 4.779, "hse06": 5.78, "dielectric_dependent_pbe0": 6.751, "dielectric_dependent_pbe0_with_vibrations": 6.158}, "cations": {"Hf": {"anions_around": 6.125, "median_bond_angstrom": 2.084}, "Mg": {"anions_around": 4.812, "median_bond_angstrom": 2.028}}, "largest_force_left_ev_angstrom": 0.02, "structure_from_learned_potential": {"lattice_angstrom": [[10.923, 0.0, 0.0], [0.0, 10.923, 0.0], [0.0, 0.0, 10.923]], "sites_fractional": [["O", 0.1745, 0.9028, 0.4065], ["O", 0.7425, 0.7879, 0.1671], ["Hf", 0.8398, 0.1615, 0.9381], ["O", 0.9888, 0.7269, 0.7598], ["Hf", 0.9988, 0.9648, 0.4272], ["Mg", 0.4458, 0.5147, 0.2545], ["O", 0.6863, 0.6002, 0.6308], ["O", 0.5017, 0.694, 0.2081], ["Mg", 0.9179, 0.4703, 0.4157], ["O", 0.3167, 0.3927, 0.211], ["O", 0.1876, 0.6839, 0.5913], ["Mg", 0.8683, 0.9267, 0.1088], ["Hf", 0.6519, 0.1919, 0.2276], ["O", 0.7259, 0.7369, 0.8806], ["O", 0.044, 0.949, 0.6263], ["Hf", 0.4791, 0.1805, 0.5083], ["Hf", 0.7927, 0.4641, 0.6955], ["O", 0.2226, 0.425, 0.5841], ["Mg", 0.3984, 0.5072, 0.9996], ["O", 0.4376, 0.2489, 0.6677], ["Hf", 0.6175, 0.6948, 0.0613], ["Mg", 0.2092, 0.0115, 0.0067], ["Hf", 0.0294, 0.3951, 0.9517], ["Hf", 0.8445, 0.7249, 0.3215], ["O", 0.0639, 0.125, 0.3528], ["Mg", 0.5181, 0.068, 0.0043], ["O", 0.2111, 0.1101, 0.1605], ["O", 0.4632, 0.7002, 0.5671], ["Mg", 0.1417, 0.2764, 0.4812], ["O", 0.922, 0.1099, 0.1037], ["O", 0.2827, 0.854, 0.0436], ["Mg", 0.3807, 0.0959, 0.7799], ["O", 0.7677, 0.5735, 0.0448], ["Hf", 0.8877, 0.6683, 0.934], ["O", 0.3129, 0.9381, 0.7104], ["O", 0.6493, 0.4823, 0.8312], ["Mg", 0.3999, 0.8071, 0.9145], ["Hf", 0.8223, 0.193, 0.62], ["O", 0.5145, 0.81, 0.7707], ["O", 0.8715, 0.0783, 0.7646], ["O", 0.1589, 0.7305, 0.2161], ["Hf", 0.3217, 0.248, 0.093], ["Hf", 0.3459, 0.5613, 0.5262], ["O", 0.5516, 0.0542, 0.8266], ["Hf", 0.3061, 0.3565, 0.7493], ["O", 0.6728, 0.2197, 0.0318], ["O", 0.4083, 0.5142, 0.7087], ["Hf", 0.063, 0.1085, 0.7446], ["O", 0.4852, 0.6437, 0.9317], ["O", 0.2245, 0.1917, 0.7364], ["O", 0.0214, 0.216, 0.8925], ["O", 0.8122, 0.283, 0.2759], ["Mg", 0.6141, 0.6505, 0.4694], ["Hf", 0.2672, 0.0344, 0.3205], ["O", 0.4918, 0.9944, 0.5079], ["O", 0.7245, 0.8921, 0.655], ["O", 0.349, 0.3527, 0.9342], ["O", 0.4763, 0.173, 0.1548], ["O", 0.5519, 0.8733, 0.015], ["Mg", 0.5765, 0.8713, 0.2517], ["O", 0.0611, 0.3745, 0.3437], ["O", 0.2634, 0.5838, 0.3629], ["O", 0.1157, 0.9669, 0.86], ["Hf", 0.1494, 0.7252, 0.033], ["Hf", 0.6908, 0.4104, 0.9938], ["O", 0.9209, 0.5121, 0.8288], ["O", 0.2215, 0.7154, 0.8524], ["O", 0.5, 0.5053, 0.4293], ["O", 0.0348, 0.5665, 0.0377], ["O", 0.304, 0.1722, 0.4363], ["Hf", 0.5468, 0.6284, 0.7505], ["O", 0.1073, 0.34, 0.111], ["Hf", 0.0805, 0.569, 0.6961], ["Hf", 0.1547, 0.5117, 0.2224], ["O", 0.1491, 0.4455, 0.8147], ["Hf", 0.6808, 0.9706, 0.4899], ["O", 0.6528, 0.1434, 0.5695], ["Hf", 0.1644, 0.842, 0.7316], ["O", 0.7701, 0.9904, 0.966], ["O", 0.5662, 0.2708, 0.3692], ["O", 0.7551, 0.565, 0.3755], ["Mg", 0.1242, 0.7203, 0.3985], ["O", 0.9333, 0.786, 0.4786], ["O", 0.3464, 0.109, 0.957], ["Mg", 0.6635, 0.4125, 0.413], ["O", 0.7901, 0.2943, 0.7803], ["O", 0.4003, 0.9259, 0.2725], ["O", 0.2715, 0.5872, 0.0876], ["O", 0.6629, 0.0288, 0.2969], ["Mg", 0.4404, 0.8663, 0.617], ["O", 0.0085, 0.2173, 0.5985], ["O", 0.9297, 0.8939, 0.2752], ["Hf", 0.9859, 0.2346, 0.2251], ["O", 0.5535, 0.4688, 0.1006], ["O", 0.8478, 0.0493, 0.4921], ["Hf", 0.6629, 0.9161, 0.8334], ["O", 0.9767, 0.8022, 0.0173], ["O", 0.7808, 0.3614, 0.5402], ["O", 0.9513, 0.5135, 0.5906], ["Mg", 0.3373, 0.7732, 0.2016], ["O", 0.6756, 0.8051, 0.4034], ["O", 0.9939, 0.6056, 0.3163], ["Mg", 0.8938, 0.8327, 0.6474], ["O", 0.8657, 0.3458, 0.0199]]}, "structure_after_r2scan": {"lattice_angstrom": [[10.891, 0.175, 0.021], [0.175, 11.096, 0.096], [0.021, 0.096, 10.739]], "sites_fractional": [["O", 0.1775, 0.901, 0.4076], ["O", 0.7429, 0.7856, 0.168], ["Hf", 0.8422, 0.1626, 0.9385], ["O", 0.9928, 0.7237, 0.7638], ["Hf", 0.9988, 0.9636, 0.4245], ["Mg", 0.4341, 0.5172, 0.2517], ["O", 0.6848, 0.6035, 0.629], ["O", 0.5036, 0.6954, 0.2174], ["Mg", 0.9162, 0.4714, 0.4123], ["O", 0.3157, 0.3854, 0.2167], ["O", 0.1866, 0.6832, 0.5902], ["Mg", 0.8688, 0.9243, 0.1058], ["Hf", 0.6478, 0.1897, 0.2226], ["O", 0.7303, 0.7401, 0.8913], ["O", 0.0422, 0.9485, 0.6251], ["Hf", 0.4797, 0.184, 0.5054], ["Hf", 0.7914, 0.465, 0.6938], ["O", 0.222, 0.4278, 0.5818], ["Mg", 0.4017, 0.5066, 0.993], ["O", 0.4405, 0.2498, 0.6671], ["Hf", 0.6189, 0.6886, 0.0674], ["Mg", 0.1977, 0.0128, 0.0111], ["Hf", 0.0321, 0.392, 0.949], ["Hf", 0.8457, 0.7263, 0.3254], ["O", 0.0588, 0.1219, 0.3506], ["Mg", 0.492, 0.0488, 0.0113], ["O", 0.2119, 0.1092, 0.1655], ["O", 0.4572, 0.7003, 0.5644], ["Mg", 0.143, 0.2784, 0.4826], ["O", 0.9313, 0.1049, 0.1011], ["O", 0.2822, 0.8574, 0.0453], ["Mg", 0.374, 0.0937, 0.7756], ["O", 0.7728, 0.5695, 0.0513], ["Hf", 0.8919, 0.6652, 0.9393], ["O", 0.308, 0.9396, 0.7036], ["O", 0.6499, 0.4864, 0.8335], ["Mg", 0.3986, 0.8055, 0.9143], ["Hf", 0.821, 0.1957, 0.617], ["O", 0.516, 0.8094, 0.7683], ["O", 0.8755, 0.0851, 0.7638], ["O", 0.1628, 0.739, 0.2182], ["Hf", 0.3149, 0.2485, 0.0923], ["Hf", 0.3464, 0.5611, 0.5259], ["O", 0.5403, 0.0477, 0.8333], ["Hf", 0.3075, 0.3558, 0.7474], ["O", 0.6801, 0.2287, 0.032], ["O", 0.4085, 0.5118, 0.7103], ["Hf", 0.0659, 0.1091, 0.7406], ["O", 0.4879, 0.6454, 0.934], ["O", 0.2227, 0.1974, 0.7261], ["O", 0.0251, 0.2179, 0.8883], ["O", 0.8067, 0.2793, 0.2742], ["Mg", 0.6098, 0.6502, 0.4611], ["Hf", 0.2675, 0.0352, 0.327], ["O", 0.4945, 0.9999, 0.5109], ["O", 0.7281, 0.8978, 0.6614], ["O", 0.3497, 0.3536, 0.9346], ["O", 0.4749, 0.1694, 0.1487], ["O", 0.5482, 0.8687, 0.0202], ["Mg", 0.5817, 0.8723, 0.2502], ["O", 0.0566, 0.3714, 0.3391], ["O", 0.2611, 0.5784, 0.361], ["O", 0.1133, 0.9656, 0.859], ["Hf", 0.1553, 0.7243, 0.0373], ["Hf", 0.6976, 0.4124, 0.9973], ["O", 0.9193, 0.5117, 0.8299], ["O", 0.2346, 0.7208, 0.8557], ["O", 0.5001, 0.5052, 0.4279], ["O", 0.0442, 0.5619, 0.0407], ["O", 0.3021, 0.1725, 0.4391], ["Hf", 0.5428, 0.6289, 0.748], ["O", 0.1153, 0.3328, 0.1067], ["Hf", 0.0781, 0.5678, 0.6902], ["Hf", 0.1536, 0.5041, 0.2217], ["O", 0.1511, 0.4493, 0.814], ["Hf", 0.6831, 0.973, 0.4909], ["O", 0.6534, 0.1456, 0.5669], ["Hf", 0.1654, 0.8408, 0.731], ["O", 0.7687, 0.9954, 0.9659], ["O", 0.5628, 0.2737, 0.3631], ["O", 0.7548, 0.5666, 0.3694], ["Mg", 0.1237, 0.7189, 0.3983], ["O", 0.9382, 0.7847, 0.4816], ["O", 0.3296, 0.1115, 0.9539], ["Mg", 0.6648, 0.4119, 0.3997], ["O", 0.7904, 0.2983, 0.7827], ["O", 0.4051, 0.9311, 0.2741], ["O", 0.2803, 0.5845, 0.0953], ["O", 0.6643, 0.0281, 0.294], ["Mg", 0.4392, 0.8668, 0.6117], ["O", 0.0059, 0.2179, 0.5927], ["O", 0.9268, 0.892, 0.2752], ["Hf", 0.982, 0.2347, 0.2201], ["O", 0.5564, 0.472, 0.1029], ["O", 0.848, 0.0498, 0.4923], ["Hf", 0.6595, 0.9148, 0.84], ["O", 0.9785, 0.7967, 0.0199], ["O", 0.7772, 0.3648, 0.5381], ["O", 0.9491, 0.5123, 0.5876], ["Mg", 0.3402, 0.7829, 0.2079], ["O", 0.6773, 0.8069, 0.4095], ["O", 0.9969, 0.6056, 0.3159], ["Mg", 0.8969, 0.835, 0.651], ["O", 0.8749, 0.3427, 0.0296]]}, "run_times": ["r²SCAN and HSE06 on the channel's crystal in our DFT code (8 atoms): 8 s on 16 vCPUs (Intel Xeon).", "melt, quench and vibrations of the glass with PET-MAD, 6 runs (104 atoms): 1,534 to 2,556 s each on 4 vCPUs (AMD EPYC).", "r²SCAN relaxation of the glass in our DFT code, 6 runs (104 atoms): 89 to 651 s each on 16 vCPUs (AMD EPYC, Intel Xeon).", "levels of the glass in our DFT code, once with HSE06 and twice with dielectric-dependent PBE0, 6 runs (104 atoms): 507 to 1,567 s each on 16 vCPUs (AMD EPYC, Intel Xeon).", "melt and quench of the insulator on the channel with PET-MAD, 10 runs (284 atoms): 724 to 2,176 s each on 16 vCPUs (AMD EPYC, Intel Xeon).", "r²SCAN relaxation of the stack in our DFT code, 10 runs (380 atoms): 258 to 568 s each on 16 vCPUs (AMD EPYC, Intel Xeon)."]}